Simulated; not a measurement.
{"formula": "Li3Sc3SiS8", "space_group": "R-3m", "property": "band gap", "method": {"name": "HSE06, without phonons or spin–orbit coupling, but for the values that name the coupling", "program": "dft", "known_error": "In our tests on 150 semiconductors to which it gave 1 to 4 eV, HSE06 missed the measured gap by 0.3 eV on average, and was up to about 1 eV too narrow in ionic ones."}, "structure": {"cell": {"a": 7.274, "c": 18.219}, "sites": [["Li", "9d", 0.5, 0, 0.5], ["Sc", "9e", 0.5, 0, 0], ["Si", "3a", 0, 0, 0], ["S", "6c", 0, 0, 0.2537], ["S", "18h", 0.1519, 0.8481, 0.0748]], "relaxed_in": "r²SCAN", "starting_structure": "a calculated one from the Alexandria database"}, "values": {"band_gap_eV": 1.61, "gap_type": "direct", "valence_top_at": "Γ", "conduction_bottom_at": "Γ", "least_direct_gap_eV": 1.61, "band_gap_with_spin_orbit_eV": 1.58}, "ground_state": {"method": "r²SCAN", "program": "dft", "energy_above_hull_meV_per_atom": 63, "band_gap_eV": 1.02, "magnetic_order": "none"}, "notes_on_the_results": {"notes": ["The gap with spin–orbit coupling is HSE06's, less the 0.03 eV that the coupling takes from the gap in r²SCAN on this structure."]}, "run_times": {"this_property": ["HSE06 single point with band energies (15 atoms, 4×4×4 k-mesh, bands at 1 k-point): 28 s on 16 vCPUs (Intel Xeon).", "r²SCAN+SOC single point with band energies (15 atoms, 50 k-points, with a search for the band edges over many further k-points): 21 s on 16 vCPUs (Intel Xeon).", "Together these used 13 vCPU-minutes.", "Of these, the runs added for a study of the band edges with spin–orbit coupling (methods run: r²SCAN+SOC) used 5.6 vCPU-minutes.", "A calculation may also rest on runs that weren't added for it."]}}